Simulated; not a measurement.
{"formula": "Gd2Mn2O5S2", "space_group": "I4/mmm", "property": "band gap", "method": {"name": "HSE06, without phonons or spin–orbit coupling", "program": "dft", "known_error": "In our tests on 44 magnetic insulators of 3d metals, HSE06 missed the measured gap, mostly an edge of absorption, by 0.7 eV on average, and was usually too wide."}, "notes": ["Whether the gap is direct is judged in the zone of the magnetic cell, which is twice as large as the crystal's primitive cell and folds its bands.", "HSE06 can hold up moments and open a false gap in a compound that is really a metal, as many with one d electron or a mixed valence are.", "HSE06 with spin–orbit coupling isn't set up here for magnets.", "The remaining notes are on the crystal's structure and ground state.", "Without a U, r²SCAN can turn an insulating oxide or halide with moments into a metal.", "r²SCAN can give a metal moments that are too large, or that the real one lacks, and can choose the wrong order."], "caution": "The crystal's structure or ground state is in some doubt; see the notes after the results.", "values": {"band_gap_eV": 0.29, "gap_type": "direct", "least_direct_gap_eV": 0.29, "band_gap_with_spin_orbit_eV": null}, "structure": {"cell": {"a": 3.783, "c": 22.128}, "sites": [["Gd", "4e", 0, 0, 0.3403], ["Mn", "4e", 0, 0, 0.0776], ["O", "2a", 0, 0, 0], ["O", "8g", 0, 0.5, 0.0941], ["S", "4e", 0, 0, 0.2002]], "relaxed_in": "r²SCAN", "starting_structure": "a calculated one from the Alexandria database"}, "ground_state": {"method": "r²SCAN", "program": "dft", "energy_above_hull_meV_per_atom": 211, "band_gap_eV": 0.0, "magnetic_order": "antiferromagnetic", "kind_of_order_is_decided_in_this_method": false}, "notes_on_the_results": {"notes": ["The remaining notes are on the crystal's structure and ground state.", "The magnetic order is undecided, since the lowest states are too close to rank with confidence."]}, "run_times": {"this_property": ["HSE06 single point with band energies, 3 runs (22 atoms, 50 k-points, spin-polarised): from 65 s (bands at 3 k-points) to 2.3 min (bands at 2 k-points) on 16 vCPUs, summing to 5.3 min.", "HSE06 single point with band energies (22 atoms, 50 k-points, bands at 2 k-points, spin-polarised): 1.8 min on 32 vCPUs (Intel Xeon).", "PBEsol+U single point, 6 runs (22 atoms, 16 k-points, spin-polarised): 14 to 26 s each on 4 vCPUs (Intel Xeon), summing to 2.0 min.", "PBEsol+U search for the lowest filling of the orbitals (22 atoms, 16 k-points, spin-polarised, light settings): 37 s on 4 vCPUs (Intel Xeon).", "Together these used 2.5 vCPU-hours."]}}